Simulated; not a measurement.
{"material": "amorphous SiO₂/largely crystalline HfO₂ with an oxide layer of 75% Li and 25% Ga", "family": "dipole layers between amorphous silica and largely crystalline hafnia", "design": {"dopant": "Li", "codopant": "Ga", "share": 25}, "added_cations_1e14_per_cm2": {"Ga": 1.81, "Li": 5.44}, "method": "Learned potentials made this structure. NEP89 quenched the two films, and PET-MAD relaxed them, and then, with every mass set to 25 u, melted the middle of the stack at 5000 K, held it at 3200 K for 4.5 ps, cooled it to 1400 K in 9 ps and then to 100 K, and relaxed it. r²SCAN at 500 eV (PAW, Γ point, dipole correction) then relaxed it for up to 12 steps, towards 0.12 eV/Å. Atoms tagged 0 stayed where the potentials put them, and those tagged 2 moved as one body. The undoped stacks' and crystalline oxides' values were calculated beforehand in the DFT code, with the same PAW files. A threshold shift is the vacuum step of a blank, which is the same stack with a layer of HfO₂, less this stack's.", "check_against_measurements": "This method missed its check: for six elements, differences between mean shifts were 0.32 V off, where 0.25 was allowed and predicting no change gives 0.44. That supports a large change's direction, and not its size. The other quantities are unchecked. No measured shift was compared for Ga. No measured shift was compared for Li.", "limits": "There is no silicon channel, gate metal or fixed charge, and the layer was put at the interface by hand. The potentials have no explicit long-range electrostatics. PET-MAD's energies favour large dipoles more than r²SCAN's do, so it probably exaggerates differences between layers. The slab's free faces can set its gap. The melt's height is fixed by an assumed volume for each oxide, which the added thickness mostly repeats.", "note": "This is one small glass. Its step scatters from glass to glass by 0.6 to 1.2 V, depending on the layer, so only the mean of many is a prediction. A state's shares are as the DFT code divides it among the atoms, and another division would give other shares.", "zero_of_the_shifts": "The blank only adds HfO₂ to HfO₂, which should shift nothing, yet its vacuum step lies 0.26 ± 0.05 V from that of the stack with no layer, for an unknown cause. So the zero of these shifts is unsure by about that much, and those from the blank were mostly more negative than the measured ones.", "threshold_shift_of_all_cells_V": {"mean": -0.715, "standard_error": 0.075, "cells": 126, "mean_from_the_stack_with_no_layer": -0.449}, "r2SCAN": {"vacuum_step_hafnia_less_silica_eV": -0.559, "slab_gap_eV": 4.254, "highest_filled_state_shares": {"O": 0.95, "Si": 0.0, "Hf": 0.03, "Li": 0.01, "Ga": 0.01}, "lowest_empty_state_shares": {"O": 0.4, "Si": 0.0, "Hf": 0.59, "Li": 0.01, "Ga": 0.0}, "threshold_shift_V": -1.266, "largest_force_left_eV_per_angstrom": 0.075, "dopants": {"Ga": {"effective_coordination_number": 4.47, "oxygen_bond_angstrom": 1.891, "share_of_its_oxygens_on_Si": 0.33, "share_of_its_oxygens_on_Hf": 0.78}, "Li": {"effective_coordination_number": 2.53, "oxygen_bond_angstrom": 1.888, "share_of_its_oxygens_on_Si": 0.77, "share_of_its_oxygens_on_Hf": 0.38}}, "Si_O_Si_bridges": 42, "oxygens_on_one_Si": 12, "O_O_bonds": 0}, "structure_from_the_learned_potentials": {"cell_angstrom": [10.5, 10.5, 28.0], "elements": "O Si O O O O O O Si Si O O O Si O O O Si O O Si O O O Si Si O Si Si Si Si O O O O O O Si Si O Si O Si O O O O O Si Si O O O Si O O O Si O O Si O Si O O Si Si O O O O O Hf O O O Hf O O O O O O O O O Hf O Hf O O O O O O O Hf O O O O O Hf O Hf O O O Hf O Hf Hf Hf O O O Hf O Hf Hf O O O Hf Hf O Hf O Hf O O Hf O O O Hf O Hf Hf Hf O Hf O O O Li Li Li O O Ga Li Li O O Li O Ga", "tags": "11000011000111110101000110110001100010001001010111000100100101010110100021211122221122221212212211122111121222221212111121122122212211111212211111111111111111", "positions_angstrom": [[9.296, 4.836, 12.821], [0.813, 1.093, 9.418], [7.84, 9.416, 5.842], [8.157, 5.403, 7.632], [1.144, 0.239, 6.089], [3.814, 4.537, 5.83], [6.956, 0.913, 9.8], [8.341, 1.861, 12.433], [5.002, 1.686, 6.364], [2.759, 5.348, 6.792], [5.724, 2.92, 5.619], [5.603, 2.136, 12.831], [4.782, 9.922, 10.337], [7.094, 1.763, 13.401], [7.488, 2.742, 14.703], [8.285, 6.808, 11.414], [7.448, 3.324, 9.14], [8.468, 5.226, 11.514], [1.737, 1.59, 8.211], [6.298, 8.385, 14.318], [8.158, 5.497, 6.004], [0.932, 2.723, 5.891], [3.029, 6.828, 6.211], [9.206, 4.818, 10.103], [8.429, 8.376, 11.239], [9.995, 9.21, 8.895], [9.82, 8.679, 10.401], [1.651, 1.251, 11.653], [6.322, 9.556, 6.408], [4.019, 7.942, 6.826], [8.679, 4.283, 8.682], [5.175, 5.78, 10.215], [8.442, 9.062, 12.687], [1.177, 5.092, 6.691], [6.14, 9.698, 8.026], [0.122, 8.522, 5.846], [3.072, 1.984, 11.852], [4.744, 5.787, 8.688], [5.435, 4.437, 6.073], [9.903, 0.354, 8.944], [5.503, 5.327, 11.76], [5.652, 0.36, 5.748], [0.051, 3.935, 6.469], [6.967, 4.593, 11.652], [9.838, 3.474, 7.864], [5.088, 2.744, 10.281], [8.956, 8.503, 7.882], [1.772, 0.131, 10.381], [7.581, 9.33, 14.067], [6.223, 2.26, 9.253], [4.578, 7.365, 8.263], [5.369, 8.294, 5.994], [9.338, 4.465, 5.515], [3.313, 0.86, 15.472], [8.583, 6.984, 5.604], [2.973, 9.179, 6.736], [0.572, 2.139, 10.646], [1.333, 9.26, 6.693], [5.412, 1.902, 7.91], [4.347, 4.248, 12.23], [9.041, 8.372, 6.26], [1.702, 0.762, 15.896], [1.845, 1.586, 6.591], [7.251, 8.903, 10.294], [5.596, 4.886, 7.635], [4.515, 2.688, 11.791], [6.179, 9.925, 9.649], [3.397, 1.702, 6.182], [4.027, 0.363, 16.877], [3.217, 5.222, 8.375], [0.969, 8.95, 8.249], [6.674, 5.241, 5.374], [6.493, 7.784, 22.199], [3.397, 2.502, 15.26], [10.449, 6.045, 22.573], [6.764, 0.236, 13.834], [8.147, 9.553, 17.232], [9.332, 2.638, 18.975], [2.391, 9.541, 22.62], [5.196, 9.533, 22.569], [2.709, 4.286, 20.796], [10.49, 4.297, 20.609], [4.117, 9.564, 19.046], [6.822, 0.826, 16.962], [2.391, 6.036, 22.614], [7.965, 0.787, 20.808], [6.491, 0.784, 22.196], [7.637, 9.538, 22.626], [0.196, 4.453, 18.441], [10.496, 0.788, 20.612], [9.412, 9.578, 18.937], [10.441, 2.549, 22.563], [2.715, 0.786, 20.805], [1.8, 7.914, 16.874], [5.246, 7.778, 20.611], [7.968, 7.791, 20.815], [8.822, 4.224, 14.639], [1.843, 4.713, 16.408], [9.378, 0.893, 17.05], [5.239, 4.283, 20.603], [2.385, 2.54, 22.615], [8.589, 9.494, 15.269], [5.384, 0.797, 18.478], [1.417, 9.773, 18.468], [1.441, 2.834, 15.893], [10.498, 7.802, 20.62], [6.836, 4.167, 17.091], [7.962, 4.292, 20.803], [3.829, 6.035, 21.086], [7.632, 2.538, 22.614], [9.08, 6.041, 21.099], [1.242, 4.29, 22.192], [3.02, 6.259, 17.019], [5.244, 0.78, 20.608], [4.249, 7.973, 17.081], [5.194, 6.029, 22.565], [5.604, 7.884, 18.524], [3.53, 10.366, 14.274], [0.361, 7.893, 18.418], [7.98, 6.087, 17.28], [5.19, 2.536, 22.562], [6.646, 9.604, 18.75], [4.516, 5.767, 15.596], [1.247, 7.791, 22.203], [1.242, 0.79, 22.197], [4.036, 5.78, 18.732], [3.831, 9.537, 21.091], [7.637, 6.034, 22.624], [9.075, 2.541, 21.089], [10.463, 3.033, 14.629], [10.447, 9.549, 22.584], [3.826, 2.537, 21.085], [4.177, 2.58, 18.882], [9.269, 5.87, 18.953], [6.573, 6.052, 18.767], [7.947, 2.45, 17.392], [7.631, 5.835, 15.157], [6.487, 4.285, 22.191], [0.188, 0.87, 18.508], [9.084, 9.541, 21.103], [2.716, 7.789, 20.808], [5.48, 4.193, 18.592], [1.135, 2.612, 17.914], [6.668, 2.439, 18.923], [1.35, 6.078, 18.591], [5.032, 9.701, 13.563], [8.64, 1.511, 10.703], [3.156, 9.457, 9.963], [6.944, 7.823, 16.979], [9.414, 7.692, 17.133], [2.991, 9.339, 17.512], [9.946, 1.637, 13.394], [4.256, 4.104, 14.658], [9.401, 4.344, 16.75], [0.939, 0.717, 12.923], [1.583, 10.151, 14.232], [5.494, 6.433, 12.873], [5.923, 6.622, 14.675]]}, "structure_after_r2SCAN": {"cell_angstrom": [10.5, 10.5, 28.0], "elements": "O Si O O O O O O Si Si O O O Si O O O Si O O Si O O O Si Si O Si Si Si Si O O O O O O Si Si O Si O Si O O O O O Si Si O O O Si O O O Si O O Si O Si O O Si Si O O O O O Hf O O O Hf O O O O O O O O O Hf O Hf O O O O O O O Hf O O O O O Hf O Hf O O O Hf O Hf Hf Hf O O O Hf O Hf Hf O O O Hf Hf O Hf O Hf O O Hf O O O Hf O Hf Hf Hf O Hf O O O Li Li Li O O Ga Li Li O O Li O Ga", "tags": "11000011000111110101000110110001100010001001010111000100100101010110100021211122221122221212212211122111121222221212111121122122212211111212211111111111111111", "positions_angstrom": [[9.393, 4.862, 12.734], [0.828, 1.083, 9.427], [7.84, 9.416, 5.842], [8.157, 5.403, 7.632], [1.144, 0.239, 6.089], [3.814, 4.537, 5.83], [6.933, 0.917, 9.795], [8.383, 1.862, 12.355], [5.002, 1.686, 6.364], [2.759, 5.348, 6.792], [5.724, 2.92, 5.619], [5.662, 2.171, 12.757], [4.79, 9.897, 10.344], [7.147, 1.829, 13.343], [7.59, 2.832, 14.607], [8.265, 6.85, 11.462], [7.448, 3.324, 9.14], [8.486, 5.268, 11.493], [1.737, 1.59, 8.211], [6.436, 8.447, 14.251], [8.158, 5.497, 6.004], [0.932, 2.723, 5.891], [3.029, 6.828, 6.211], [9.202, 4.884, 10.07], [8.447, 8.401, 11.214], [9.995, 9.21, 8.895], [9.85, 8.647, 10.386], [1.678, 1.256, 11.658], [6.322, 9.556, 6.408], [4.019, 7.942, 6.826], [8.679, 4.283, 8.682], [5.197, 5.79, 10.205], [8.491, 9.186, 12.603], [1.177, 5.092, 6.691], [6.14, 9.698, 8.026], [0.122, 8.522, 5.846], [3.096, 2.002, 11.831], [4.744, 5.787, 8.688], [5.435, 4.437, 6.073], [9.903, 0.354, 8.944], [5.527, 5.356, 11.756], [5.652, 0.36, 5.748], [0.051, 3.935, 6.469], [6.993, 4.621, 11.656], [9.838, 3.474, 7.864], [5.075, 2.787, 10.253], [8.956, 8.503, 7.882], [1.785, 0.121, 10.388], [7.674, 9.441, 14.002], [6.214, 2.27, 9.253], [4.578, 7.365, 8.263], [5.369, 8.294, 5.994], [9.338, 4.465, 5.515], [3.345, 0.911, 15.391], [8.583, 6.984, 5.604], [2.973, 9.179, 6.736], [0.601, 2.139, 10.646], [1.333, 9.26, 6.693], [5.412, 1.902, 7.91], [4.359, 4.288, 12.211], [9.041, 8.372, 6.26], [1.763, 0.905, 15.936], [1.845, 1.586, 6.591], [7.286, 8.911, 10.24], [5.596, 4.886, 7.635], [4.529, 2.728, 11.778], [6.178, 9.923, 9.644], [3.397, 1.702, 6.182], [4.17, 0.495, 16.758], [3.217, 5.222, 8.375], [0.969, 8.95, 8.249], [6.674, 5.241, 5.374], [6.725, 7.907, 22.057], [3.469, 2.5, 15.008], [10.682, 6.168, 22.431], [6.804, 0.32, 13.84], [8.349, 9.671, 17.132], [9.552, 2.736, 18.838], [2.623, 9.664, 22.478], [5.428, 9.656, 22.427], [2.942, 4.409, 20.654], [10.722, 4.42, 20.467], [4.34, 9.674, 18.903], [7.006, 0.936, 16.84], [2.624, 6.159, 22.472], [8.198, 0.91, 20.666], [6.724, 0.907, 22.054], [7.87, 9.661, 22.484], [0.309, 4.53, 18.386], [10.729, 0.911, 20.47], [9.652, 9.696, 18.787], [10.674, 2.672, 22.421], [2.948, 0.909, 20.663], [1.993, 8.034, 16.743], [5.479, 7.901, 20.469], [8.2, 7.914, 20.673], [8.949, 4.286, 14.557], [2.326, 4.851, 15.843], [9.576, 1.0, 16.928], [5.471, 4.406, 20.461], [2.618, 2.663, 22.473], [8.743, 9.629, 15.15], [5.571, 0.918, 18.338], [1.639, 9.853, 18.384], [1.6, 3.02, 15.727], [10.73, 7.925, 20.478], [7.105, 4.284, 16.973], [8.194, 4.415, 20.661], [4.062, 6.158, 20.944], [7.865, 2.661, 22.472], [9.312, 6.164, 20.957], [1.474, 4.413, 22.05], [3.228, 6.371, 16.866], [5.477, 0.903, 20.466], [4.446, 8.088, 16.922], [5.427, 6.152, 22.423], [5.801, 7.989, 18.378], [3.472, 10.292, 14.288], [0.556, 7.972, 18.272], [8.197, 6.224, 17.146], [5.423, 2.659, 22.42], [6.853, 9.714, 18.616], [4.842, 5.82, 15.624], [1.48, 7.914, 22.061], [1.475, 0.913, 22.055], [4.248, 5.931, 18.612], [4.064, 9.66, 20.949], [7.87, 6.157, 22.482], [9.308, 2.664, 20.947], [10.563, 3.084, 14.518], [10.68, 9.672, 22.442], [4.058, 2.66, 20.943], [4.389, 2.709, 18.732], [9.496, 6.07, 18.827], [6.795, 6.165, 18.629], [8.136, 2.538, 17.28], [7.85, 5.962, 15.036], [6.72, 4.408, 22.049], [0.462, 0.987, 18.307], [9.316, 9.664, 20.961], [2.949, 7.912, 20.666], [5.695, 4.331, 18.437], [1.345, 2.842, 17.753], [6.868, 2.56, 18.794], [1.551, 6.082, 18.269], [5.077, 9.72, 13.689], [8.623, 1.434, 10.646], [3.157, 9.39, 10.073], [7.153, 7.938, 16.854], [9.63, 7.826, 16.971], [3.192, 9.433, 17.388], [9.98, 1.654, 13.359], [4.024, 4.376, 14.679], [9.65, 4.488, 16.621], [0.98, 0.716, 12.935], [1.509, 10.13, 14.317], [5.517, 6.483, 12.849], [6.128, 6.677, 14.604]]}, "run_times": ["melt and quench of 2 cells with the learned potential PET-MAD, 64 runs (158 atoms): 2,067 to 6,569 s each on 4 vCPUs (AMD EPYC, Intel Xeon).", "r²SCAN relaxation, 126 runs (158 atoms): 96 to 869 s each on 16 vCPUs (AMD EPYC, Intel Xeon).", "HSE06 single point, 4 runs (158 atoms): 362 to 880 s each on 16 vCPUs (AMD EPYC, Intel Xeon)."]}